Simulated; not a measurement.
{"formula": "KGdCuO3", "space_group": "C2/m", "property": "magnetic ordering temperature, exchange couplings and magnons", "method": {"name": "r²SCAN linear response, with a classical Monte Carlo", "program": "The DFT code and UppASD 6.0.2", "known_error": "On insulators it came within a fifth of the measured ordering temperature for 10 of 16 in our first test, but within a quarter for only 3 of 11 in a second, where it gave 0.5 to 5 times the measured one."}, "notes": ["The spins are turned slightly, with all the electrons free to relax, and the energy is mapped on E = −Σ J e·e over pairs of unit vectors, so a positive J favours parallel spins.", "The response is on a k-mesh of 60 points, with 252 empty bands and a smearing of 0.05 eV.", "The response leaves out the U with which the crystal was relaxed.", "The Curie–Weiss temperature is much rougher than an ordering temperature, and can have the wrong sign where couplings compete.", "A coupling's neighbours are the number of such pairs that an atom of its first site has, on average.", "On Cu, r²SCAN's magnons are probably too high, as Sr₂CuO₂Cl₂'s are by over half.", "The remaining notes are on the crystal's structure and ground state.", "In our tests on ten oxides and oxychlorides of divalent Cu, the gap in r²SCAN with a U missed measured ones by 0.4 eV on average, and was from 1.0 too narrow to 0.4 too wide.", "r²SCAN+U can choose the wrong magnetic order, or give one to a crystal that really has none."], "caution": "Some of these results are doubtful; see the notes after them.", "structure": {"cell": {"a": 12.881, "b": 3.83, "c": 7.236, "beta": 104.5}, "sites": [["K", "4i", 0.1441, 0, 0.0633], ["Gd", "4i", 0.1503, 0, 0.5769], ["Cu", "4i", 0.4923, 0, 0.7148], ["O", "4i", 0.0074, 0, 0.3012], ["O", "4i", 0.3338, 0, 0.6323], ["O", "4i", 0.3525, 0, 0.231]], "relaxed_in": "r²SCAN+U (U = 3 eV on Cu)", "starting_structure": "a calculated one, made by putting other elements into a structure from the Materials Project or the Crystallography Open Database and relaxing it with the learned potential PET-OMat"}, "values": {"neel_temperature_K": null, "mean_field_temperature_K": 455, "curie_weiss_temperature_K": -13, "model_keeps_the_order": null, "magnon_bandwidth_meV": null, "mean_spins_with_what_they_induce_μB": {"Gd": 6.99, "Cu": 0.61}, "chief_couplings": [{"pair": "Gd–Cu", "distance_Å": 3.09, "neighbours": 2, "spins": "half opposed", "J_meV": -0.6}, {"pair": "Gd–Cu", "distance_Å": 3.13, "neighbours": 2, "spins": "half opposed", "J_meV": -0.6}, {"pair": "Gd–Cu", "distance_Å": 4.27, "neighbours": 1, "spins": "parallel", "J_meV": 1.7}, {"pair": "Cu–Cu", "distance_Å": 3.16, "neighbours": 1, "spins": "opposed", "J_meV": -1.0}, {"pair": "Cu–Cu", "distance_Å": 3.83, "neighbours": 2, "spins": "opposed", "J_meV": -51.3}, {"pair": "Cu–Cu", "distance_Å": 4.08, "neighbours": 1, "spins": "opposed", "J_meV": -0.2}, {"pair": "Cu–Cu", "distance_Å": 7.66, "neighbours": 2, "spins": "parallel", "J_meV": 6.7}, {"pair": "Gd–Gd", "distance_Å": 3.6, "neighbours": 2, "spins": "half opposed", "J_meV": -0.8}, {"pair": "Gd–Gd", "distance_Å": 3.75, "neighbours": 1, "spins": "parallel", "J_meV": -0.31}, {"pair": "Gd–Gd", "distance_Å": 3.83, "neighbours": 2, "spins": "opposed", "J_meV": -0.4}]}, "ground_state": {"method": "r²SCAN+U", "program": "dft", "energy_above_hull_meV_per_atom": 0, "magnetic_order": "antiferromagnetic"}, "notes_on_the_results": {"notes": ["In this calculation it is an insulator.", "All of one atom's couplings add up to: Gd +2.53, Cu +120 meV. In such a sum each counts as positive where it favours this order. The model fades them out between 7 and 14 Å, and each sum is of the faded ones, though the chief couplings are given whole. In the model, parallel spins lie 54 meV per spin above this order, with the structure held.", "Cooled in UppASD, the model ends in a collinear state that may be only another domain of the calculated order, 0.14 meV per spin below this order. That gain is 0.5% of the cooled state's energy. In that state the Gd–Cu pairs at 3.09 Å that are opposed in this order have a mean cosine of 0.00, and the Gd–Cu pairs at 3.09 Å that are parallel in this order have a mean cosine of 0.00.", "In a classical Monte Carlo (UppASD) the cooled state orders at 26 K, against 455 K in mean field. Since that state may not be the calculated order, only the mean-field figure, which is nearly the same for both, is given as a value. Its couplings of over a twentieth of the strongest join the spins only into chains. The Monte Carlo's figure then rests on what little holds the order together, and on the shape of the sample that was simulated, so it isn't given as a value. Whether and where the real crystal orders would also depend on quantum fluctuations and on the anisotropy, which is left out.", "With the same couplings, quantum spins that all had one S would have mean-field and Curie–Weiss temperatures (S + 1)/S times as large as these classical ones. But the model's moments differ in size, and if the real spins do too, no such factor holds."]}, "run_times": {"this_property": ["r²SCAN single point (24 atoms, 48 k-points, spin-polarised, light settings): 47 s on 16 vCPUs (Intel Xeon).", "r²SCAN single point with exchange couplings (24 atoms, 60 k-points, spin-polarised): 25 min on 16 vCPUs (Intel Xeon).", "UppASD, classical Heisenberg Monte Carlo temperature scan with the model's ground state and spin waves (8 spins and 1,024 couplings per cell, supercells of some thousands of spins): 51 s on 16 vCPUs (AMD EPYC).", "Together these used 7.1 vCPU-hours."]}}